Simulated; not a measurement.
{"formula": "NiAsO2", "space_group": "P1", "property": "band gap and magnetic moments under pressure", "method": {"name": "r²SCAN+U (U = 2.4 eV on Ni), from cells of slightly less and more volume with the shape and atoms relaxed, at 0 K", "program": "dft", "known_error": "In our tests of r²SCAN on nine mostly stiff crystals without moments, the gap's dE/d ln V was on average 1.0 eV from the measured one and its dE/dP 7 meV per GPa, though a soft crystal's error per GPa can be many times that, and those tests say nothing of a magnet's slopes."}, "notes": ["The remaining notes are on the crystal's structure and ground state.", "In our tests on oxides of divalent Mn or Ni, the gap in r²SCAN with a U was mostly too narrow, by up to 1.8 eV.", "r²SCAN+U can choose the wrong magnetic order, or give one to a crystal that really has none."], "values": {"gap_slope_with_pressure_meV_per_GPa": -23.7, "gap_slope_with_log_volume_eV": 1.82, "least_direct_gap_slope_with_log_volume_eV": 1.84, "log_moment_slope_with_log_volume": 0.26, "hydrostatic_bulk_modulus_GPa": 77.0}, "structure": {"cell": {"a": 4.069, "b": 5.091, "c": 5.812, "alpha": 69.85, "beta": 79.7, "gamma": 72.17}, "sites": [["Ni", "1a", 0, 0, 0], ["Ni", "1a", 0.1866, 0.7182, 0.6181], ["As", "1a", 0.6544, 0.6695, 0.8609], ["As", "1a", 0.7716, 0.4344, 0.4213], ["O", "1a", 0.0171, 0.6911, 0.3243], ["O", "1a", 0.0682, 0.1368, 0.598], ["O", "1a", 0.5191, 0.9558, 0.9856], ["O", "1a", 0.8015, 0.3508, 0.1308]], "relaxed_in": "r²SCAN+U (U = 2.4 eV on Ni)", "starting_structure": "a calculated one from the Alexandria database"}, "ground_state": {"method": "r²SCAN+U", "program": "dft", "energy_above_hull_meV_per_atom": 273, "band_gap_eV": 1.16, "magnetic_order": "antiferromagnetic"}, "notes_on_the_results": {"notes": ["With 2% less and more volume (steps of 0.02 in ln V), and the shape and atoms relaxed, in the same magnetic order, the pressure changes by +1.62 and −1.45 GPa, which is a bulk modulus of 77.0 GPa. Each 1% of volume changes a by 0.38%, b by 0.35% and c by 0.21%, and the angles too.", "The r²SCAN+U gap changes by −37 meV when squeezed and by +36 meV when stretched, so dE/d ln V is 1.82 eV and dE/dP is −23.7 meV per GPa.", "The least direct gap changes by −38 meV when squeezed and by +36 meV when stretched, so its dE/d ln V is 1.84 eV and its dE/dP is −23.9 meV per GPa.", "The integral of the spin density's size, which is 0.44 μB per atom, changes by −0.56% when squeezed and by +0.48% when stretched, so d ln m/d ln V is 0.26."]}, "run_times": {"this_property": ["r²SCAN+U relaxation in a fixed cell, 9 runs (16 atoms, 210 k-points, spin-polarised): from 71 s (4 steps) to 1.9 min (6 steps) on 16 vCPUs (AMD EPYC), summing to 14 min.", "r²SCAN+U single point with band energies, 3 runs (16 atoms, 210 k-points, bands at 97 k-points, spin-polarised): 59 to 64 s each on 16 vCPUs (AMD EPYC), summing to 3.1 min.", "Together these used 4.6 vCPU-hours."]}}